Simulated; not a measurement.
{"film": "amorphous InGaZnO₄ (cooled at 3 K/ps)", "defect": "an oxygen vacancy", "method": "Plane-wave PAW DFT in VASP 6.6.1, with the potentials In_d, Ga_d_GW, Zn, O and H, at 450 eV, in a periodic amorphous cell of about 72 metal atoms, made self-consistent at the one k-point (¼, ¼, ¼). Each run begins with a rough one in PBEsol, which in a charged cell gives a BRMIX warning, as it starts from neutral atoms. Every run is a single point at a structure that r²SCAN relaxed in our DFT code, in a cell that a learned potential had quenched. A defect's structure is a minimum from a search about one site. It needn't be the lowest there, nor its charge the stable one. The cell has one defect for about 100 O, and a uniform background cancels any charge. Its O are matched to the perfect film's by the least movement, which also names any vacant site, and a distance from the defect is from the nearest of that site and its H. r²SCAN and LAK are meta-GGAs, and HSE06 is a screened hybrid. A quadrupole coupling, as NMR sees it, is C_Q = eQV_zz/h, where V_zz is the largest principal value in size of the electric field gradient at the nucleus, with the atoms at rest and no spin. η is that tensor's asymmetry, from 0 to 1, and near 1 the sign of C_Q means little. Q is 2.85783 for ²H, −25.58 for ¹⁷O, 772 for ¹¹⁵In, 107 for ⁷¹Ga and 122 for ⁶⁷Zn, in mb (Pyykkö, Mol. Phys. 116, 1328, 2018), the last good to 8%. The cores are frozen, so their polarisation is left out. The atoms described are any H, any hydroxyl's O, the nearest metal to any H on metal and, where electrons are trapped, the nearby metal or pair of metals whose spheres gain most s electrons in r²SCAN. Beside an H, those must also match the metals that hold the electrons in our DFT code. If that leaves no O or no metal, the most changed one is added, which is that within 4 Å whose 1s level the defect moves most, up or down. In, Ga and Zn count as bonded to O within 2.65, 2.35 and 2.5 Å, and to H within 2.45, 2.2 and 2.25, and H to O within 1.3.", "film's_making": "The film is modelled by 8 cubic, periodic and stoichiometric cells of 168 atoms, with no surface and no hydrogen of their own. A learned potential cooled each from a melt, at 3 K/ps from 1,900 to 700 K, at no pressure. r²SCAN relaxed the cells to zero pressure, though a cube keeps a shear stress of about 1 GPa, and aged them: it put a vacancy (neutral, and +2) or a proton at each O, or a hydride beside each metal atom, relaxed, undid that and relaxed again, and kept any form that was over 0.04 eV lower with no O–O or metal–metal bond. A wider search can still find lower ones. A sputtered or ALD film isn't made so, and its structure may differ.", "known_errors": "Against PySCF's r²SCAN with all electrons in 11 small molecules, the gradients at In, Ga and Zn were on average 10 to 12% too small with the usual potentials, and 2 to 4% with semicore ones, which free the next s and p shells. With either they were about 4% too small at O, and 3% too large at H. In four cells of amorphous InGaZnO₄, semicore potentials raised In's by 10%, Ga's by 9% and Zn's by 4%. No value here is corrected for that. In five defects' cells with the usual potentials, a cutoff of 600 eV or four k-points moved an element's in r²SCAN by under 1% on average. No larger cell was tried, and no second code has repeated a film.", "lab_check": "Against seven measured couplings of Zn, Ga and O in crystalline oxides and hydroxides, r²SCAN's median miss was 20%, which misses our bar of 15%, LAK's 20% and HSE06's 18%. r²SCAN's were 20 to 26% too small at three Ga, 43% at the one Zn, and up to 17% too large at three O. With semicore potentials, which we tried afterwards, its median miss was 18%. We found none at In or H, or in a film.", "series": "Quadrupole couplings: oxygen vacancies in amorphous InGaZnO₄ (cooled at 3 K/ps)", "cell": {"name": "cell 7, site 105, from a later search", "atoms_with_no_defect": "In24 Ga24 Zn24 O96", "side_Å": 12.9, "film's_density_g/cm³": 5.88}, "charge": "+2", "metals_about_the_vacant_site_in_the_perfect_film": "GaZn2", "atoms_within_4_Å_of_the_defect_or_described_below,_by_their_numbers_in_this_cell,_xyz_in_Å": "the vacant site: 0.00 0.00 0.00; Zn 55: 0.71 0.73 1.93; O 105: -0.12 -0.92 2.35; Ga 41: -2.51 0.27 -1.02; O 137: 1.95 1.76 0.90; Zn 69: -0.44 -2.50 1.21; O 81: 0.73 -2.70 -0.33; O 129: -1.64 1.62 -1.77; Zn 59: 2.43 -1.76 -0.40; O 77: -2.25 -1.29 -1.79; O 116: 3.08 -0.74 1.13; O 156: 2.58 -0.87 -2.09; O 91: -3.40 0.54 0.48; Ga 32: -1.41 3.12 -0.72; O 155: -2.40 -2.51 1.04; Zn 60: -3.11 -0.88 1.81; O 78: -1.78 3.11 1.05; O 151: 0.27 3.65 -1.01; O 104: 0.19 2.05 3.30; Ga 45: 3.50 0.98 1.55", "about_this_form": ["A wider search in r²SCAN has since found a lower form at this site and charge.", "The film doesn't go back once this defect is undone, so its changes include a lasting rearrangement."], "nuclei": [{"nucleus": "¹⁷O of atom 91", "is": "the most changed O within 4 Å", "neighbours_(and_how_many_O_each_metal_has)": "Ga at 1.77 Å (3 O), Zn at 1.96 Å (4 O), In at 2.19 Å (5 O)", "from_the_defect_Å": 3.48, "in_the_perfect_film": "Ga at 1.84 Å (4 O), Zn at 1.95 Å (4 O), In at 2.12 Å (5 O)", "moved_from_there_Å": 0.55, "in_the_perfect_film_in_r²SCAN": {"C_Q_MHz": -3.55, "η": 0.9}, "C_Q_MHz": {"r²SCAN": -4.27, "LAK": -4.1, "HSE06": -4.41}, "η": {"r²SCAN": 0.46, "LAK": 0.44, "HSE06": 0.44}}, {"nucleus": "⁷¹Ga of atom 41", "is": "the most changed metal within 4 Å", "neighbours": "O at 1.75, 1.77 and 1.78 Å; nearest metal Ga at 3.07 Å", "from_the_defect_Å": 2.72, "in_the_perfect_film": "O at 1.81, 1.82, 1.84 and 1.84 Å; nearest metal Ga at 2.97 Å", "moved_from_there_Å": 0.91, "in_the_perfect_film_in_r²SCAN": {"C_Q_MHz": -5.6, "η": 0.73}, "C_Q_MHz": {"r²SCAN": 62.0, "LAK": 62.2, "HSE06": 64.8}, "η": {"r²SCAN": 0.17, "LAK": 0.17, "HSE06": 0.18}}], "other_atoms_within_4_Å": {"columns": "the atom (and its neighbours), its distance from the defect in Å, C_Q in MHz in the perfect film in r²SCAN, the same here in r²SCAN, LAK and HSE06, and η here in r²SCAN", "rows": ["Zn 55 (3 O, was 4 O) 2.19 42.4 48.5 49.3 49.2 0.44", "O 105 (GaZn2, was GaZn3) 2.53 1.93 5.46 5.08 5.62 0.58", "O 137 (GaZn2) 2.78 3.65 4.43 4.22 4.56 0.69", "Zn 69 (4 O) 2.81 -17.4 -12.1 -12.2 -12.5 0.84", "O 81 (InGaZn2) 2.81 -2.84 4.15 3.84 4.26 0.56", "O 129 (Ga2Zn) 2.90 4.77 4.90 4.43 5.13 0.55", "Zn 59 (4 O) 3.03 -11.7 28.8 29.3 29.1 0.13", "O 77 (In2Ga) 3.15 4.73 4.18 3.82 4.33 0.70", "O 116 (Ga2Zn) 3.37 4.91 3.73 3.35 3.96 0.38", "O 156 (Ga2Zn) 3.43 6.03 5.75 5.29 5.93 0.36", "Ga 32 (4 O) 3.50 18.1 18.0 18.1 18.7 0.34", "O 155 (InZn3) 3.63 2.49 2.36 2.22 2.46 0.80", "Zn 60 (4 O) 3.70 28.5 29.9 30.5 30.3 0.47", "O 78 (In2Ga) 3.73 4.34 4.49 4.02 4.81 0.53", "O 151 (In2Ga) 3.80 5.17 5.25 4.88 5.51 0.51", "O 104 (In3Zn) 3.88 2.34 1.65 -1.58 1.77 0.98", "Ga 45 (4 O) 3.95 12.8 14.6 14.6 15.0 0.05"]}, "run_times": ["r²SCAN ground state, with core levels and field gradients, in VASP, 2 runs (167 to 168 atoms): 972 to 1,044 s each on 16 vCPUs (AMD EPYC, Intel Xeon).", "LAK ground state, with core levels and field gradients, in VASP (167 atoms): 803 s on 16 vCPUs (AMD EPYC).", "HSE06 ground state, with core levels and field gradients, in VASP (167 atoms): 5,106 s on 16 vCPUs (AMD EPYC)."]}